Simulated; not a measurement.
{"formula": "V4Mo3Cr", "space_group": "P4/mmm", "property": "relaxed structure and formation energy", "method": {"name": "r²SCAN", "program": "dft", "known_error": "On magnetic metals in our tests, it missed measured formation enthalpies by 0.08 eV per atom and volumes by 2% on average. Its competing phases and elements may have used any of our builds. Put on one zero, their energies agreed within 0.13 meV per atom in nine of ten, but about one magnetic run in fifty ended in another state."}, "notes": ["A learned potential took the relaxation's first steps, and DFT finished it. No distortion of lower symmetry was looked for, except any that an order of spins or orbitals brings, so the crystal may be unstable against one.", "The hull is built from a list of measured and predicted phases of these elements, in the same method. Most of those were relaxed by a learned potential and then loosely by DFT, which in a few left the potential's cell as it was.", "In our tests the cohesive energies of 22 transition metals missed by 0.4 eV per atom on average, and a compound carries its elements' errors in proportion.", "The states at the Fermi level are averaged over about 0.1 eV.", "A label such as V1 counts that element's sites, in the structure's order.", "The formation energy is relative to bcc V, bcc Mo and antiferromagnetic bcc Cr.", "Our list of phases has no other structure of this formula, so none was compared.", "r²SCAN puts the magnetic metals Cr, Fe and Co too low in energy beside many of their compounds, so one that has been made can seem unstable, most of all where that element is among its competing phases. In our tests, the formation energies of CoSb, Co₂P, Zr₂Co, HfCo₂, FeGe, FeSi and Cr₃Si lay about 0.1 to 0.2 eV per atom above measured ones, but those of Pt's alloys with Cr or Fe (CrPt₃, FePt, FePt₃ and Fe₃Pt) lay about as far below.", "r²SCAN can give a metal moments that are too large, or that the real one lacks, and can choose the wrong order."], "caution": "Some of these results are doubtful; see the notes after them.", "values": {"formation_energy_eV_per_atom": -0.074, "energy_above_hull_meV_per_atom": 34, "cohesive_energy_eV_per_atom": 4.96, "band_gap_eV": 0.0, "states_at_fermi_level_per_eV_per_atom": 0.78, "unenhanced_sommerfeld_coefficient_mJ_per_K2_per_mol_of_atoms": 1.85, "density_g_per_cm3": 8.1, "volume_Å3_per_atom": 13.94, "magnetic_order": "ferrimagnetic", "kind_of_order_is_decided_in_this_method": false, "net_moment_μB_per_formula_unit": 0.34, "dimensions_of_bonding": 3, "is_polar": false, "nearest_neighbours_Å": {"V–Cr": 2.59, "V–Mo": 2.64}, "neighbours": {"V1": "8 Mo at 2.64 Å and 6 V (4 at 3.03, 1 at 3.07 and 1 at 3.08 Å)", "V2": "4 Cr at 2.59 Å, 4 Mo at 2.64 Å and 6 V (1 at 2.92, 4 at 3.03 and 1 at 3.07 Å)", "Mo1": "8 V at 2.64 Å and 6 Mo (4 at 3.03 and 2 at 3.08 Å)", "Mo2": "8 V at 2.64 Å, 1 Cr at 2.99 Å and 5 Mo (4 at 3.03 and 1 at 3.08 Å)", "Cr": "8 V at 2.59 Å, 2 Mo at 2.99 Å and 4 Cr at 3.03 Å"}, "lowest_mixture_of_other_formulas": [{"formula": "V3Mo2", "space_group": "R-3m", "share_of_atoms": 0.625, "formation_energy_eV_per_atom": -0.121, "structure_is_by_analogy": true}, {"formula": "VMo", "space_group": "Pm-3m", "share_of_atoms": 0.25, "formation_energy_eV_per_atom": -0.13, "structure_is_from": "OQMD"}, {"formula": "Cr", "share_of_atoms": 0.125}], "energy_above_that_mixture_meV_per_atom": 34}, "structure": {"cell": {"a": 3.03, "c": 12.145}, "sites": [["V", "2g", 0, 0, 0.1269], ["V", "2g", 0, 0, 0.3799], ["Mo", "1c", 0.5, 0.5, 0], ["Mo", "2h", 0.5, 0.5, 0.2535], ["Cr", "1d", 0.5, 0.5, 0.5]], "relaxed_in": "r²SCAN", "before_relaxation": {"source": "a calculated one from the Alexandria database", "space_group": "P4/mmm", "cell": {"a": 3.039, "c": 12.138}, "sites": [["V", "2g", 0, 0, 0.1277], ["V", "2g", 0, 0, 0.3824], ["Mo", "1c", 0.5, 0.5, 0], ["Mo", "2h", 0.5, 0.5, 0.2549], ["Cr", "1d", 0.5, 0.5, 0.5]]}}, "notes_on_the_results": {"notes": ["The relaxed crystal is itself among the listed phases, one from Alexandria.", "The magnetic order is undecided, since the lowest states are too close to rank with confidence."]}, "run_times": {"relaxation_and_ground_state": ["The learned potential PET-OMat, first guess at the structure, which DFT may not use (8 atoms): 9 s on 4 vCPUs (AMD EPYC).", "r²SCAN single point, 6 runs (spin-polarised): from 30 s (8 atoms, 98 k-points) to 2.2 min (16 atoms, 128 k-points, light settings) on 4 vCPUs (AMD EPYC), summing to 9.4 min.", "r²SCAN relaxation, 7 runs: from 11 s (8 atoms, 784 k-points, 4 steps) to 61 s (16 atoms, 168 k-points, spin-polarised, 6 steps) on 16 vCPUs (AMD EPYC), summing to 3.5 min.", "r²SCAN relaxation (8 atoms, 324 k-points, 6 steps): 15 s on 4 vCPUs (AMD EPYC).", "r²SCAN single point, 15 runs: from 9 s (8 atoms, 256 k-points, light settings) to 33 s (8 atoms, 784 k-points, spin-polarised) on 4 vCPUs (AMD EPYC), summing to 4.9 min.", "r²SCAN single point, 3 runs (16 atoms, spin-polarised): from 15 s (128 k-points, light settings) to 28 s (392 k-points) on 16 vCPUs (AMD EPYC), summing to 64 s.", "r²SCAN single point with band energies (8 atoms, 784 k-points, bands at 196 k-points, spin-polarised): 18 s on 16 vCPUs (AMD EPYC).", "Together these used 2.3 vCPU-hours."]}}